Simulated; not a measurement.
{"formula": "C2H7MnO8P", "space_group": "P2_1/c", "property": "relaxed structure and formation energy", "method": {"name": "r²SCAN+U+rVV10 (U = 1.7 eV on Mn)", "program": "dft", "known_error": "On molecular and organic crystals with hydrogen in our tests, none with a Hubbard U, it put 14 formation energies 0.1 eV per atom below their measured enthalpies, and made volumes 5% too small, on average. Its competing phases and elements may have used any of our builds. Put on one zero, their energies agreed within 0.13 meV per atom in nine of ten, but about one magnetic run in fifty ended in another state."}, "notes": ["The hull is built from a list of measured and predicted phases of these elements, in the same method. Most of those were relaxed by a learned potential and then loosely by DFT, which in a few left the potential's cell as it was.", "The energies of the metals with a U, and of O₂, F₂ and Cl₂, each have a shift that is fitted to measured formation enthalpies.", "The formation energy leaves out zero-point energy, which matters with so much hydrogen.", "An organic compound can lie far above the hull and still keep, since its bonds change only over high barriers.", "The groups are judged by their atoms' distances, and leave out bonds to metals.", "A label such as H1 counts that element's sites, in the structure's order.", "Our list of phases has no other structure of this formula, so none was compared.", "In our tests on oxides, the gap in r²SCAN with a U missed measured ones by 0.5 eV on average, and was about as often too wide as too narrow.", "r²SCAN+U+rVV10 can choose the wrong magnetic order, or give one to a crystal that really has none."], "caution": "Some of these results are doubtful; see the notes after them.", "values": {"formation_energy_eV_per_atom": -1.333, "energy_above_hull_meV_per_atom": 94, "band_gap_eV": 4.25, "gap_is_direct": false, "least_direct_gap_eV": 4.28, "density_g_per_cm3": 2.47, "volume_Å3_per_atom": 8.66, "magnetic_order": "antiferromagnetic", "kind_of_order_is_decided_in_this_method": false, "net_moment_μB_per_formula_unit": 0.0, "covalent_groups_of_non_metals_per_formula_unit": {"C2H3O6P": 1, "H2O": 2}, "dimensions_of_bonding": 2, "is_polar": false, "nearest_neighbours_Å": {"H–O": 0.98, "H–C": 1.1, "C–O": 1.25, "P–O": 1.5, "Mn–O": 2.07}, "neighbours": {"Mn": "6 O at 2.07 to 2.25 Å [MnO₆ octahedron, angles 74 to 103°]", "H1 and H2": "1 O at 0.98 to 0.99 Å, facing 1 O at 1.76 to 1.83 Å (O–H···O 162 to 165°)", "H3, H5, H6 and H7": "1 O at 0.98 to 1.02 Å, facing 1 O at 1.54 to 1.74 Å (O–H···O 156 to 179°)", "H4": "1 C at 1.10 Å", "C1": "2 O at 1.25 and 1.26 Å (125° apart) and 1 C at 1.52 Å", "C2": "1 H at 1.10 Å, 1 O at 1.43 Å, 1 C at 1.52 Å (O–C–C 110°) and 1 P at 1.85 Å", "P": "3 O (1 at 1.50, 1 at 1.53 and 1 at 1.56 Å) and 1 C at 1.85 Å", "O1": "1 C at 1.26 Å and 1 Mn at 2.18 Å (C–O–Mn 120°)", "O2": "1 H at 0.99 Å, 1 C at 1.43 Å and 1 Mn at 2.23 Å (C–O–Mn 116°)", "O3 and O7": "2 H at 0.98 to 0.99 Å (105 to 106° apart) and 1 Mn at 2.11 to 2.25 Å", "O4": "1 C at 1.25 Å", "O5": "1 H at 1.02 Å and 1 P at 1.56 Å", "O6 and O8": "1 P at 1.50 to 1.53 Å and 1 Mn at 2.07 to 2.21 Å (P–O–Mn 126 to 137°)"}, "lowest_mixture_of_other_formulas": [{"formula": "Mn(H2PO4)2·2H2O", "space_group": "P2_1/c", "share_of_atoms": 0.553, "formation_energy_eV_per_atom": -1.679, "structure_is_from": "the Materials Project"}, {"formula": "H2O", "space_group": "R-3", "share_of_atoms": 0.237, "formation_energy_eV_per_atom": -1.085, "structure_is_from": "the Materials Project"}, {"formula": "MnCO3", "space_group": "R-3c", "share_of_atoms": 0.132, "formation_energy_eV_per_atom": -1.842, "structure_is_from": "the Materials Project"}, {"formula": "C", "share_of_atoms": 0.079}], "energy_above_that_mixture_meV_per_atom": 94}, "measured": ["Measured at 130 K: a = 5.800 Å, b = 15.664 Å, c = 7.911 Å and β = 109.73° (Fu et al., Crystal Growth & Design, 2005; COD 4505122). The relaxed volume is 2.8% smaller. In the measured cell, the relaxed fractional coordinates put every atom but H within 0.06 Å of its measured place, and every H within 0.23 Å. A measured place of H is often rough, above all where it was found with X-rays, which hardly see H and put it too near the atom that it is bonded to.", "Measured: volume 8.90 Å³/atom (130 K, diffraction)."], "structure": {"cell": {"a": 5.742, "b": 15.526, "c": 7.801, "beta": 108.91}, "sites": [["Mn", "4e", 0.237, 0.1347, 0.4855], ["H", "4e", 0.0256, 0.7256, 0.7605], ["H", "4e", 0.0472, 0.5714, 0.8225], ["H", "4e", 0.2199, 0.6301, 0.9748], ["H", "4e", 0.2195, 0.6936, 0.5007], ["H", "4e", 0.2742, 0.0708, 0.9955], ["H", "4e", 0.4596, 0.5213, 0.1512], ["H", "4e", 0.445, 0.5531, 0.7108], ["C", "4e", 0.1394, 0.5731, 0.3596], ["C", "4e", 0.2086, 0.6677, 0.3677], ["P", "4e", 0.4876, 0.1792, 0.1641], ["O", "4e", 0.0201, 0.0446, 0.2811], ["O", "4e", 0.0342, 0.7138, 0.2242], ["O", "4e", 0.0567, 0.6282, 0.8808], ["O", "4e", 0.258, 0.5284, 0.4933], ["O", "4e", 0.2869, 0.1363, 0.0005], ["O", "4e", 0.4351, 0.2264, 0.666], ["O", "4e", 0.4576, 0.0415, 0.6626], ["O", "4e", 0.4889, 0.6327, 0.1585]], "relaxed_in": "r²SCAN+U+rVV10 (U = 1.7 eV on Mn)", "before_relaxation": {"source": "a measured one from the Crystallography Open Database", "space_group": "P2_1/c", "cell": {"a": 5.8, "b": 15.664, "c": 7.911, "beta": 109.73}, "sites": [["Mn", "4e", 0.2385, 0.1358, 0.4817], ["H", "4e", 0.033, 0.737, 0.759], ["H", "4e", 0.038, 0.5793, 0.835], ["H", "4e", 0.189, 0.6307, 0.961], ["H", "4e", 0.2227, 0.692, 0.482], ["H", "4e", 0.273, 0.08, 0.996], ["H", "4e", 0.46, 0.5117, 0.15], ["H", "4e", 0.466, 0.5516, 0.74], ["C", "4e", 0.142, 0.5736, 0.3581], ["C", "4e", 0.2153, 0.6677, 0.3662], ["P", "4e", 0.4843, 0.1785, 0.1632], ["O", "4e", 0.0191, 0.0462, 0.2814], ["O", "4e", 0.0386, 0.7135, 0.2227], ["O", "4e", 0.0503, 0.6281, 0.885], ["O", "4e", 0.2593, 0.5296, 0.4914], ["O", "4e", 0.2878, 0.1349, 0.0008], ["O", "4e", 0.4284, 0.2282, 0.6605], ["O", "4e", 0.4568, 0.0428, 0.6599], ["O", "4e", 0.4931, 0.6334, 0.161]]}}, "notes_on_the_results": {"notes": ["DFT reaches this structure both by itself and after a learned potential has taken the relaxation's first steps. No distortion of lower symmetry was looked for, except any that an order of spins or orbitals brings, so the crystal may be unstable against one.", "The lowest orders that were compared lie within 1 meV per magnetic atom of each other, so in this method the crystal would order only below about 10 K, if at all, unless other pairs of spins couple more strongly.", "Through its 6 O, Mn shares corners with 2 P. Through its 3 O, P shares corners with 2 Mn. That count leaves out C.", "The strongest bonds, judged by their lengths, form layers, and the shortest contact between those is H–O at 1.54 Å. Between atoms other than H it is O–O at 2.56 Å.", "The formation energy is relative to Mn's fitted energy, H₂ molecules, graphite, black P (measured enthalpies usually start from red P or else from white P, which lies higher) and O₂'s fitted energy.", "The magnetic order is undecided, since the lowest states are too close to rank with confidence.", "Occupations of the d shells' natural orbitals, out of 1 for each spin, with U = 1.7 eV on Mn: Mn, majority 1.00 × 3, 0.99 × 2 and minority 0.09, 0.07, 0.02 × 3.", "The band gap is indirect, from Γ to the zone-boundary point k = (0.5, 0.5, −0.5). The least direct gap lies at the zone-boundary point k = (0.5, 0.5, −0.5). Here k is in the reciprocal axes of the conventional cell."]}, "run_times": {"relaxation_and_ground_state": ["The learned potential PET-OMat, first guess at the structure, which DFT may not use (76 atoms): 17 s on 4 vCPUs (Intel Xeon).", "r²SCAN+U+rVV10 single point, 2 runs (76 atoms, spin-polarised): 3 s (12 k-points) and 4 s (16 k-points) on one H100 GPU.", "r²SCAN+U+rVV10 relaxation, 4 runs (76 atoms, spin-polarised): from 43 s (10 k-points, 9 steps) to 2.3 min (60 k-points, 2 steps) on 16 vCPUs, summing to 4.9 min.", "r²SCAN+U+rVV10 single point, 13 runs (spin-polarised, light settings): from 13 s (76 atoms, 16 k-points) to 38 s (152 atoms, 8 k-points) on 16 vCPUs (AMD EPYC), summing to 5.6 min.", "r²SCAN+U+rVV10 relaxation (76 atoms, 60 k-points, spin-polarised, 2 steps): 1.8 min on 16 vCPUs (AMD EPYC).", "r²SCAN+U+rVV10 single point with band energies, 2 runs (76 atoms, 60 k-points, spin-polarised): 65 s (bands at 15 k-points) and 1.9 min (bands at 64 k-points) on 16 vCPUs (AMD EPYC).", "Together these used 4.1 vCPU-hours and 7 s of an H100."]}}